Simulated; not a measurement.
{"formula": "GaAlP2", "space_group": "P-4m2", "property": "piezoelectric response", "method": {"name": "r²SCAN, from the Berry phases and stresses of strained cells, the Born charges and the vibrations at Γ, at 0 K", "program": "dft", "known_error": "In our tests of r²SCAN on three crystals like wurtzite, d₃₃ was 2 to 20% from the measured one, and a soft crystal's coefficients, or those whose electrons' and atoms' parts largely cancel, can be much further off."}, "notes": ["The coefficients are the independent ones of one domain, in Voigt's notation, with x along a and y in the plane of a and b. e is for a held strain, and d for a free crystal.", "The remaining notes are on the crystal's structure and ground state.", "The gap in r²SCAN is typically 20 to 30% too narrow, by our tests."], "caution": "Some of these results are doubtful; see the notes after them.", "values": {"largest_longitudinal_e_C_per_m2": 0.08, "largest_longitudinal_d_pC_per_N": 0.6, "largest_shear_d_pC_per_N": 1.0, "size_of_hydrostatic_d_pC_per_N": 0.0, "largest_longitudinal_g_mV_m_per_N": 6.0, "largest_thickness_coupling_k2_percent": 0.0, "largest_shear_thickness_coupling_k2_percent": 0.1, "largest_clamped_film_e31f_C_per_m2": 0.07, "largest_harvesting_figure_GPa": 0.1, "e_C_per_m2": {"e15": 0.07, "e31": 0.06}, "d_pC_per_N": {"d15": 1.0, "d31": 0.4}, "elastic_constants_GPa": {"C11": 172, "C12": 32.0, "C13": 64.0, "C33": 140, "C44": 69.1, "C66": 37.7}}, "structure": {"cell": {"a": 3.867, "c": 5.464}, "sites": [["Ga", "1a", 0, 0, 0], ["Al", "1c", 0.5, 0.5, 0.5], ["P", "2g", 0, 0.5, 0.2501]], "relaxed_in": "r²SCAN", "starting_structure": "a calculated one from the Materials Project"}, "ground_state": {"method": "r²SCAN", "program": "dft", "energy_above_hull_meV_per_atom": 4, "magnetic_order": "none"}, "notes_on_the_results": {"notes": ["The longitudinal e is largest in size along (x, y, z) = (0.82, 0.00, 0.58), at +0.08 C/m². Of that, +0.84 comes from the electrons with the atoms held, and −0.76 from the atoms' shifts.", "A plate's most nearly longitudinal thickness vibration has a coupling k² of under 0.1%, however the plate is cut. A shear thickness vibration's k² is up to 0.1%, with the normal along a. Its motion is along (x, y, z) = (0.00, 0.00, 1.00), with an e of 0.07 C/m² in size and a stiffness at zero field of 69.1 GPa. The static permittivity along that normal is 10.4.", "In a film that its substrate holds in the plane, the transverse coefficient e₃₁,f, which is the charge on its faces for a stretch in the plane, is up to 0.07 C/m² in size, with the film's normal along the lattice's [110]. With that normal, e₃₁,f is −0.07 C/m² for a stretch along (x, y, z) = (−0.50, 0.50, 0.71), against +0.07 for one across that. Of the −0.07, −0.73 comes from the electrons with the atoms held, and +0.66 from the atoms' shifts, to which the vibration at 438 cm⁻¹ (51% Al and 49% P, by kinetic energy) gives +0.39. The harvesting figure e₃₁,f²/ε is up to 0.1 GPa, with the normal along the lattice's [110], where the film's relative permittivity is 10.4.", "In size, the largest longitudinal d is 0.6 pC/N, along (x, y, z) = (0.82, 0.00, 0.58). The largest voltage coefficient g of a plate with electrodes on its faces, which is d over the free crystal's permittivity, both along its normal, is 6.0 mV m/N, along (x, y, z) = (0.82, 0.00, 0.58). The largest shear coefficient of any cut is 1.0 pC/N in size, with the field along a, and the shear in a plane that contains the field. The crystal isn't polar, so an equal pressure on all sides gives no polarisation.", "No total e here reaches 0.1 C/m², and two programs' values can differ by 0.02 C/m², so e and the figures that follow from it are rough."]}, "run_times": {"this_property": ["r²SCAN DFPT Γ-point phonons, permittivity and Born charges with their ground state (4 atoms, 245 k-points, 700-point k-mesh for the density and further k-points of its own for the field's response): 22 s on 4 vCPUs (Intel Xeon 6975P-C).", "r²SCAN single point with Berry-phase polarisation, 5 runs (4 atoms, 486 k-points): 9 to 16 s each on 4 vCPUs (AMD EPYC), summing to 65 s.", "Together these used 5.8 vCPU-minutes."]}}